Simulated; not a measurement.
{"formula": "Sr2Pd4SnSi3", "space_group": "P-4m2", "property": "optical response and colour of a metal", "method": {"name": "r²SCAN", "program": "dft", "known_error": "In our tests on 21 metals, its reflectance near 633 nm missed the measured one by 4 percentage points in the median, but by 19 to 28 in copper, TiN and AuAl₂, and in an earlier test by 38 in VN."}, "notes": ["The spectrum is that of independent particles, without local fields or spin–orbit coupling. The free electrons' damping isn't calculated, but taken as 0.1 eV. The transitions between bands are smeared by 0.1 eV, and their lifetimes, which would smooth peaks and dips, are left out.", "A reflectance is a flat surface's at normal incidence, and the colour is that of its mirror reflection in daylight. They and ε are means over polarisations. The film is free-standing and has that mean ε, and the sunlight is AM1.5G. The sphere is far smaller than the wavelength, and a value for a range is a mean over photon energy.", "The lowest plasmon is taken as the first energy at which ε₁ rises through zero with an ε₂ under 2, or under 5 if that zero is sharp. The strongest peak of energy loss can lie far higher. Over 8 eV ε₁ often grazes zero, so the plasmon can be many eV wide, and another zero could have counted. Its energy hasn't been tested against measurement."], "structure": {"cell": {"a": 4.348, "c": 10.37}, "sites": [["Sr", "2g", 0, 0.5, 0.2439], ["Pd", "1a", 0, 0, 0], ["Pd", "1b", 0.5, 0.5, 0], ["Pd", "2g", 0, 0.5, 0.6468], ["Sn", "1c", 0.5, 0.5, 0.5], ["Si", "1d", 0, 0, 0.5], ["Si", "2g", 0, 0.5, 0.885]], "relaxed_in": "r²SCAN", "starting_structure": "a calculated one from the Alexandria database"}, "values": {"unscreened_plasma_energy_of_free_electrons_eV": 4.93, "least_unscreened_plasma_energy_over_polarisations_eV": 3.15, "polarisation_of_plasmon_and_onset": "across c", "lowest_plasmon_eV": 13.22, "interband_onset_eV": null, "reflectance_percent": {"450 nm": 53, "550 nm": 67, "633 nm": 69, "650 nm": 70}, "permittivity_at_633_nm": {"ε1": -11, "ε2": 11}, "interband_ε2": {"0.5 eV": 45, "0.75 eV": 49, "1 eV": 41, "1.25 eV": 27, "1.5 eV": 23, "2 eV": 11, "3 eV": 3.8, "5 eV": 6.9}, "plasmonic_quality_−ε1/ε2_at_633_nm": 0.98, "colour_CIELAB": {"L*": 85, "a*": -4, "b*": 13, "C*": 13}, "sunlight_absorbed_by_an_opaque_piece_percent": 32, "daylight_through_a_10_nm_film_percent": 40, "width_of_hyperbolic_range_eV": 0.0, "absorption_of_a_small_sphere_in_water_um2_per_um3": {"400 to 700 nm": 38, "700 to 1350 nm": 4.2}, "mean_interband_ε2_from_800_to_2500_nm": 37}, "ground_state": {"method": "r²SCAN", "program": "dft", "energy_above_hull_meV_per_atom": 45, "magnetic_order": "none"}, "notes_on_the_results": {"notes": ["The free electrons' plasma energy is 4.93 eV (5.6 across c and 3.1 along c). The plasmon is given for light polarised across c, where the crystal conducts best. That polarisation's ε₁ first rises through zero at 3.12 eV, but with an ε₂ of 4.7 that is too damped to count as a plasmon. With such a loss a zero counts only if its width is under a fifth of its energy, and this one's width is 1.75 eV. The lowest zero that is sharp, or has little loss, is the plasmon at 13.22 eV. By axis, the lowest plasmons are: none under 8 eV (a zero at 3.12 eV is too damped) across c and 3.14 eV (a zero at 0.49 eV is too damped) along c.", "Up to 8 eV, the mean ε₂ of the transitions between bands has a local peak of 7.2 at 5.4 eV. For light polarised across c, the ε₂ of the transitions between bands is already over 1 at 0.3 eV, the lowest energy that is looked at, so no onset is given. A clear window, in which it stays under 1 just above the plasmon, is looked for only where the plasmon lies under 5 eV.", "At 633 nm, depending on the polarisation, it reflects 71% across c and 67% along c, a contrast of 4 points.", "Between 0.5 and 5 eV, a small sphere of it in water absorbs with its most prominent peak at 2.86 eV, where its cross-section for each volume is 73 μm² per μm³ and ε is −3.0 + 3.4i for the polarisation that absorbs most. The sphere's plasmon needs ε₁ near −3.5 and a small ε₂.", "From 6.15 eV to 6.97 eV, ε₁ is negative for one polarisation and positive for another, and that is the widest of several such stretches. But to count as hyperbolic it has to be larger in size than ε₂ in both, and no such range is 0.05 eV wide. Within that stretch it comes nearest at 6.72 eV, where ε is 0.31 + 4.7i across c and −0.63 + 4.0i along c."]}, "run_times": {"this_property": ["r²SCAN single point with independent-particle optics (10 atoms, 294 k-points, 147-point k-mesh for the optics, 150 bands, k·p interpolation between the k-points): 90 s on 4 vCPUs (AMD EPYC)."]}}